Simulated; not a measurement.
{"formula": "TlFeTc2O8", "space_group": "P-1", "property": "magnetocrystalline anisotropy and orbital moments", "method": {"name": "r²SCAN with spin–orbit coupling, by second variation with a local stand-in for r²SCAN's exchange–correlation kernel in the spins' response", "program": "dft", "known_error": "On 20 ferromagnetic metals in our tests, given their measured structures and orders, it had the measured easy direction for 15 and the anisotropy constant within a factor of two for 10, but another order can reverse its sign."}, "notes": ["The finest k-mesh has 1,568 points, with 119 empty bands and a smearing of 0.1 eV.", "An element's sites are numbered as they come in the structure.", "The remaining notes are on the crystal's structure and ground state.", "The crystal's structure is within 0.1 Å of space group C2/m.", "r²SCAN+U can choose the wrong magnetic order, or give one to a crystal that really has none.", "With a U, an order of the d orbitals can distort a crystal far more than it really does."], "caution": "The crystal's structure or ground state is in some doubt; see the notes after the results.", "structure": {"cell": {"a": 5.347, "b": 5.372, "c": 7.892, "alpha": 85.57, "beta": 86, "gamma": 65.67}, "sites": [["Tl", "1a", 0, 0, 0], ["Fe", "1b", 0, 0, 0.5], ["Tc", "2i", 0.376, 0.3724, 0.287], ["O", "2i", 0.2276, 0.2197, 0.4398], ["O", "2i", 0.2312, 0.7257, 0.3137], ["O", "2i", 0.2669, 0.7682, 0.6843], ["O", "2i", 0.3214, 0.3055, 0.0868]], "relaxed_in": "r²SCAN+U (U = 2.5 eV on Fe)", "starting_structure": "a calculated one from the Alexandria database"}, "values": {"anisotropy_constant_MJ_per_m3": null}, "ground_state": {"method": "r²SCAN+U", "program": "dft", "energy_above_hull_meV_per_atom": 88, "magnetic_order": "ferromagnetic"}, "notes_on_the_results": {"notes": ["None of the figures below is given as a value, since it is an oxide or a halide that comes out as a metal, which is often false and then spoils the anisotropy.", "Spin–orbit coupling is added to the collinear state by second variation. In r²SCAN the spin moments within atomic spheres are Fe 3.53, Tc −0.24, O1 0.03 μB. This calculation leaves out the U, so its moments and gap differ from the ground state's. The net spin moment gives μ₀M = 0.17 T.", "The easiest direction comes out as [0.17 0.35 1]. Spins along [−0.76 1 −0.10] cost 0.65 meV per magnetic atom more, and along [1 0.44 −0.29], the hardest, 0.86. The barrier between the first two is K = 0.50 MJ/m³, to within about 0.01 from the k-points and their smearing.", "Orbital moments within atomic spheres, in second variation, with the spins along [0.17 0.35 1] and then along [−0.76 1 −0.10], and positive where parallel to the atom's spin: Fe 0.066 and 0.058; Tc −0.025 and −0.019 μB.", "The remaining notes are on the crystal's structure and ground state.", "The crystal's relaxation began in space group C2/m with 12 atoms in the primitive cell, and didn't keep that symmetry.", "The crystal comes out as a metal with its U, which suits insulators: a U favours moments, and an order of charges or orbitals that would open a gap can be missed."]}, "run_times": {"this_property": ["r²SCAN single point with force-theorem magnetic anisotropy, 2 runs (12 atoms, 196 k-points, spin-polarised): 2.1 min and 9.7 min (1,568-point k-mesh for the non-self-consistent bands) on 16 vCPUs (Intel Xeon).", "pymatgen, Ewald sums of magnetic dipoles: 1 s on 4 vCPUs (AMD EPYC).", "Together these used 3.1 vCPU-hours."]}}